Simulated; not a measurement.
{"formula": "AgPtAsO6", "space_group": "P-31c", "property": "altermagnetism and spin splitting", "method": {"name": "r²SCAN", "program": "dft", "known_error": "Its classing of a given order agreed with a second analysis for all 137 antiferromagnets in our tests, and r²SCAN overstated the largest splitting by 40% in the one metal that we set against photoemission (Yang et al., arXiv:2405.12575)."}, "notes": ["These values belong to the calculated collinear order, which may well not be the real one, and another order would have others.", "In the calculated order, spins are opposed in all of the Ag–Ag pairs at 4.62 Å and in none at 5.04 Å. The real crystal's pattern can be another.", "A mean splitting is over a k-mesh with points where symmetry allows no splitting, which in our tests made it typically 5% too low, and can hide most of a small one.", "The remaining notes are on the crystal's structure and ground state.", "Without a U, r²SCAN can turn an insulating oxide or halide with moments into a metal.", "r²SCAN can give a metal moments that are too large, or that the real one lacks, and can choose the wrong order."], "values": {"is_altermagnet": true, "largest_spin_moment_within_a_sphere_μB": 0.43, "wave_type": "g", "mean_splitting_in_the_top_1_eV_of_filled_states_eV": 0.027, "mean_splitting_in_the_bottom_1_eV_of_empty_states_eV": 0.021, "largest_splitting_in_those_filled_states_eV": 0.181, "largest_spin_polarisation_of_a_current_percent": 0, "is_clearly_below_other_sorts_of_order": null, "best_other_order_less_best_altermagnet_meV_per_magnetic_atom": 13}, "structure": {"cell": {"a": 5.041, "c": 9.232}, "sites": [["Ag", "2b", 0, 0, 0], ["Pt", "2c", "1/3", "2/3", 0.25], ["As", "2d", "2/3", "1/3", 0.25], ["O", "12i", 0.0185, 0.379, 0.6369]], "relaxed_in": "r²SCAN", "starting_structure": "a calculated one from the Alexandria database"}, "ground_state": {"method": "r²SCAN", "program": "dft", "energy_above_hull_meV_per_atom": 60, "magnetic_order": "antiferromagnetic"}, "notes_on_the_results": {"notes": ["It is an altermagnet, of g-wave type. No translation or inversion takes one spin's atoms to the other's, but a twofold rotation does. So the two spins' bands are split, with a sign that changes across four surfaces through Γ. Of the orders that were searched, the best that isn't an altermagnet lies 13 meV per Ag higher. That compares the best order of each sort on the structure and k-points of the search's rougher runs, and so leaves out what each gains by relaxing. An order that alternates from cell to cell is no altermagnet. For each of the 3 distinct ways to double the cell, the one that is most like this order was also run, with no atom moved from this order's own relaxed structure. The lowest of those, which alternates across the (100) planes, lies 20 meV per Ag higher. The energy that is given for the best other order counts the lowest of the doubled cells too.", "The splittings leave out spin–orbit coupling, and are between each band and the same band of the other spin at its k-point. The largest splitting found in the top 1 eV of the filled states is 0.18 eV, between −0.17 and +0.01 eV from the Fermi level, at a point near k = (0.38, −0.06, 0.38). Bands are paired in order of energy, which understates a splitting where they cross. By its symmetry, a current is unpolarised in every direction. Here k is in the reciprocal axes of the conventional cell."]}, "run_times": {"this_property": ["r²SCAN single point, 6 runs (spin-polarised): from 13 s (18 atoms, 256 k-points) to 1.8 min (36 atoms, 128 k-points) on 16 vCPUs (AMD EPYC), summing to 6.4 min."]}}